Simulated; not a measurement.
{"formula": "In3VO6", "space_group": "R-3", "property": "lattice thermal conductivity", "of": {"temperature_K": 300}, "method": {"name": "harmonic phonons by finite displacements in r²SCAN+U", "program": "Our DFT code for the forces and phonopy 4.13 for the interpolation, with our own scripts for the force constants and sums", "known_error": "In our tests of r²SCAN, 11 of 136 crystals with a measured structure had an imaginary mode, and in 7 crystals whose lowest mode was at 20i to 73i cm⁻¹, VASP's lay within 9 cm⁻¹ of it."}, "notes": ["Those differ slightly, which adds to the error of any difference between the runs, and can by itself fail a check.", "Wavevectors q are in the reciprocal axes of the conventional cell.", "The remaining notes are on the crystal's structure and ground state.", "In our tests on oxides, the gap in r²SCAN with a U missed measured ones by 0.5 eV on average, and was about as often too wide as too narrow.", "r²SCAN+U can choose the wrong magnetic order, or give one to a crystal that really has none."], "caution": "Some of these results are doubtful; see the notes after them.", "values": {"conductivity_W_per_m_K": null}, "structure": {"cell": {"a": 9.013, "c": 10.575}, "sites": [["In", "18f", 0.0421, 0.2676, 0.2061], ["V", "3a", 0, 0, 0], ["V", "3b", 0, 0, 0.5], ["O", "18f", 0.0246, 0.2061, 0.4023], ["O", "18f", 0.0261, 0.186, 0.8807]], "relaxed_in": "r²SCAN+U (U = 1 eV on V)", "starting_structure": "a calculated one from the Alexandria database"}, "ground_state": {"method": "r²SCAN+U", "program": "our DFT code", "energy_above_hull_meV_per_atom": 31, "magnetic_order": "ferromagnetic", "kind_of_order_is_decided_in_this_method": false}, "notes_on_the_results": {"notes": ["No conductivity was calculated, since the Boltzmann equation needs every phonon to be real.", "There are imaginary modes at 1 of the 4 wavevectors that were calculated. The lowest calculated mode is 128i cm⁻¹ at q = (0, 1/2, 1). It has 73% of its kinetic energy on O and 27% on In. O moves furthest. So the crystal would distort at 0 K, unless zero-point motion prevents it. Heat can make such a structure stable, which harmonic phonons can't show.", "The remaining notes are on the crystal's structure and ground state.", "The magnetic order is undecided, since the lowest states are too close to rank with confidence.", "The gap depends on the order: in r²SCAN+U and on the same k-points, another state, with a net moment of 1.0 μB per formula unit, has a gap that is 0.13 eV wider."]}, "run_times": {"this_property": ["Our DFT code, r²SCAN+U single point, 96 runs (spin-polarised): from 22 s (20 atoms, 256 k-points) to 7.6 min (40 atoms, 128 k-points) on 16 vCPUs (AMD EPYC), summing to 7.6 h.", "Our DFT code, PBEsol+U single point (20 atoms, 54 k-points, spin-polarised): 40 s on 4 vCPUs (Intel Xeon Platinum 8259CL).", "Our DFT code, PBEsol+U search for the lowest filling of the orbitals, 3 runs (20 atoms, spin-polarised, light settings): from 16 s (12 k-points) to 12 min (3×3×3 k-mesh) on 4 vCPUs, summing to 14 min.", "Our DFT code, PBEsol+U single point, 9 runs (20 atoms, spin-polarised): from 9 s (3×3×3 k-mesh, light settings) to 61 s (54 k-points) on 4 vCPUs, summing to 3.9 min.", "Our DFT code, PBEsol+U single point (20 atoms, 192 k-points, spin-polarised): 39 s on 16 vCPUs (AMD EPYC).", "Our DFT code, PBEsol+U relaxation, 2 runs (20 atoms, spin-polarised): 5.8 min (81 k-points, 9 steps) and 9.8 min (90 k-points, 21 steps) on 4 vCPUs.", "Our DFT code, PBEsol+U relaxation (20 atoms, 90 k-points, spin-polarised, 4 steps): 5 s on one H100 GPU.", "Our DFT code, PBEsol+U relaxation (20 atoms, 150 k-points, spin-polarised, 2 steps): 42 s on 16 vCPUs (AMD EPYC).", "Our DFT code, PBEsol+U single point with band energies (20 atoms, 150 k-points, bands at 222 k-points, spin-polarised): 4 s on one H100 GPU.", "Our DFT code, PBEsol+U single point with band energies (20 atoms, 150 k-points, bands at 14 k-points, spin-polarised): 74 s on 4 vCPUs (Intel Xeon 6975P-C).", "Our DFT code, PBEsol+U DFPT permittivity and Born charges with their ground state (20 atoms, 150 k-points, 600-point k-mesh for the field's response in a reduced basis, spin-polarised): 5.5 min on 32 vCPUs (AMD EPYC).", "phonopy, phonon spectrum and thermal properties from given force constants (20 atoms): 6 s on 4 vCPUs (AMD EPYC).", "phonopy, phonon density of states from given force constants (20 atoms): 3 s on 4 vCPUs (AMD EPYC).", "Together these used 127 vCPU-hours and 9 s of an H100."]}}